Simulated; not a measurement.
{"formula": "Y5Nb2O12", "space_group": "C2/m", "property": "band gap and magnetic moments under pressure", "method": {"name": "r²SCAN, from cells of slightly less and more volume with the shape and atoms relaxed, at 0 K", "program": "dft", "known_error": "In our tests of r²SCAN on nine mostly stiff crystals without moments, the gap's dE/d ln V was on average 1.0 eV from the measured one and its dE/dP 7 meV per GPa, though a soft crystal's error per GPa can be many times that, and those tests say nothing of a magnet's slopes."}, "notes": ["The remaining notes are on the crystal's structure and ground state.", "r²SCAN can choose the wrong magnetic order, or give one to a crystal that really has none."], "caution": "Some of these results are doubtful; see the notes after them.", "values": {"gap_slope_with_pressure_meV_per_GPa": null, "gap_slope_with_log_volume_eV": null, "least_direct_gap_slope_with_log_volume_eV": null, "log_moment_slope_with_log_volume": 1.88, "hydrostatic_bulk_modulus_GPa": 161}, "structure": {"cell": {"a": 12.321, "b": 5.88, "c": 7.391, "beta": 107.57}, "sites": [["Y", "2a", 0, 0, 0], ["Y", "4i", 0.3021, 0, 0.1372], ["Y", "4i", 0.3095, 0, 0.6753], ["Nb", "4h", 0, 0.2368, 0.5], ["O", "4i", 0.0008, 0, 0.3043], ["O", "4i", 0.4993, 0, 0.6903], ["O", "8j", 0.1541, 0.2509, 0.074], ["O", "8j", 0.1652, 0.2652, 0.5846]], "relaxed_in": "r²SCAN", "starting_structure": "a calculated one from the Alexandria database"}, "ground_state": {"method": "r²SCAN", "program": "dft", "energy_above_hull_meV_per_atom": 17, "band_gap_eV": 0.9, "magnetic_order": "antiferromagnetic"}, "notes_on_the_results": {"notes": ["With 2% less and more volume (steps of 0.02 in ln V), and the shape and atoms relaxed, in the same magnetic order, the pressure changes by +3.36 and −3.09 GPa, which is a bulk modulus of 161 GPa. Each 1% of volume changes a by 0.30%, b by 0.34% and c by 0.36%, and the angles too.", "The r²SCAN gap changes by −58 meV when squeezed and by +44 meV when stretched. Those make no single slope. The squeezed side alone gives a dE/d ln V of 2.90 eV and the stretched side 2.21, and neither counts as a result.", "The least direct gap changes by −57 meV when squeezed and by +47 meV when stretched. Those make no single slope. The squeezed side alone gives a dE/d ln V of 2.87 eV and the stretched side 2.34, and neither counts as a result.", "The integral of the spin density's size, which is 0.05 μB per atom, changes by −4.20% when squeezed and by +3.30% when stretched, so d ln m/d ln V is 1.88.", "The remaining notes are on the crystal's structure and ground state.", "Where a spin is spread over several atoms, as here, the gap in r²SCAN was typically about half of HSE06's in our tests."]}, "run_times": {"this_property": ["r²SCAN relaxation in a fixed cell, 9 runs (38 atoms, 80 k-points, spin-polarised): from 1.8 min (2 steps) to 8.2 min (5 steps) on 16 vCPUs, summing to 45 min.", "r²SCAN single point with band energies, 3 runs (38 atoms, 80 k-points, bands at 80 k-points, spin-polarised): 57 s to 2.4 min each on 16 vCPUs (AMD EPYC), summing to 4.7 min.", "Together these used 13 vCPU-hours."]}}